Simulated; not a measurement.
{"formula": "SrNbNiAs2", "space_group": "I-4m2", "property": "relaxed structure and formation energy", "method": {"name": "r²SCAN", "program": "dft", "known_error": "On magnetic metals in our tests, it missed measured formation enthalpies by 0.08 eV per atom and volumes by 2% on average. Its competing phases and elements may have used any of our builds. Put on one zero, their energies agreed within 0.13 meV per atom in nine of ten, but about one magnetic run in fifty ended in another state."}, "notes": ["A learned potential took the relaxation's first steps, and DFT finished it. No distortion of lower symmetry was looked for, except any that an order of spins or orbitals brings, so the crystal may be unstable against one.", "The hull is built from a list of measured and predicted phases of these elements, in the same method. Most of those were relaxed by a learned potential and then loosely by DFT, which in a few left the potential's cell as it was.", "In our tests the cohesive energies of 22 transition metals missed by 0.4 eV per atom on average, and a compound carries its elements' errors in proportion.", "The states at the Fermi level are averaged over about 0.1 eV.", "Our list of phases has no other structure of this formula, so none was compared."], "caution": "Some of these results are doubtful; see the notes after them.", "structure": {"cell": {"a": 3.985, "c": 13.129}, "sites": [["Sr", "2a", 0, 0, 0], ["Nb", "2c", 0, 0.5, 0.25], ["Ni", "2d", 0, 0.5, 0.75], ["As", "4e", 0, 0, 0.3657]], "relaxed_in": "r²SCAN", "before_relaxation": {"source": "a calculated one from the Alexandria database", "space_group": "I-4m2", "cell": {"a": 4.027, "c": 13.038}, "sites": [["Sr", "2a", 0, 0, 0], ["Nb", "2c", 0, 0.5, 0.25], ["Ni", "2d", 0, 0.5, 0.75], ["As", "4e", 0, 0, 0.367]]}}, "values": {"formation_energy_eV_per_atom": -0.784, "energy_above_hull_meV_per_atom": 85, "cohesive_energy_eV_per_atom": 4.51, "band_gap_eV": 0.0, "states_at_fermi_level_per_eV_per_atom": 0.69, "unenhanced_sommerfeld_coefficient_mJ_per_K2_per_mol_of_atoms": 1.63, "density_g_per_cm3": 6.2, "volume_Å3_per_atom": 20.85, "magnetic_order": "ferromagnetic", "kind_of_order_is_decided_in_this_method": false, "net_moment_μB_per_formula_unit": 0.49, "dimensions_of_bonding": 3, "is_polar": false, "nearest_neighbours_Å": {"Nb–As": 2.51, "Ni–As": 2.51, "Sr–As": 3.32}, "neighbours": {"Sr": "8 As at 3.32 Å [SrAs₈ cube]", "Nb": "4 As at 2.51 Å and 4 Ni at 2.82 Å [NbAs₄ tetrahedron, angles 105 to 112°]", "Ni": "4 As at 2.51 Å and 4 Nb at 2.82 Å [NiAs₄ tetrahedron, angles 105 to 112°]", "As": "2 Nb at 2.51 Å, 2 Ni at 2.51 Å and 4 Sr at 3.32 Å"}, "shortest_distances_of_other_pairs_Å": {"Sr–Nb": 3.84, "Sr–Ni": 3.84, "Sr–Sr": 3.98, "Nb–Nb": 3.98, "Ni–Ni": 3.98}, "lowest_mixture_of_other_formulas": [{"formula": "NbNiAs", "space_group": "Pnma", "share_of_atoms": 0.6, "formation_energy_eV_per_atom": -0.589, "structure_is_from": "the Materials Project"}, {"formula": "SrAs", "space_group": "P-62m", "share_of_atoms": 0.4, "formation_energy_eV_per_atom": -1.291, "structure_is_from": "the Materials Project"}], "energy_above_that_mixture_meV_per_atom": 85}, "notes_on_the_results": {"notes": ["Through its 8 As, Sr shares faces with 4 Sr, edges with 4 Sr, 4 Nb and 4 Ni, and corners with 8 Nb and 8 Ni. Through its 4 As, Nb shares edges with 4 Sr and 4 Ni, and corners with 8 Sr and 4 Nb (Nb–As–Nb 105°). Through its 4 As, Ni shares edges with 4 Sr and 4 Nb, and corners with 8 Sr and 4 Ni (Ni–As–Ni 105°).", "The formation energy is relative to fcc Sr (ferromagnetic in r²SCAN, unlike the real metal; the moments lower that metal by about 8 meV per Sr atom), bcc Nb, ferromagnetic fcc Ni and black As (not its usual form).", "The magnetic order is undecided, since the lowest states are too close to rank with confidence. DFT often gives a metal weak moments that the real one lacks, so this one's may not be real."]}, "run_times": {"relaxation_and_ground_state": ["The learned potential PET-OMat, first guess at the structure, which DFT may not use (5 atoms): 9 s on 4 vCPUs (AMD EPYC).", "r²SCAN single point, 10 runs: from 9 s (5 atoms, 400 k-points, light settings) to 65 s (10 atoms, 200 k-points, spin-polarised, light settings) on 4 vCPUs (Intel Xeon), summing to 4.9 min.", "r²SCAN single point (10 atoms, 288 k-points, spin-polarised, light settings): 30 s on 16 vCPUs (Intel Xeon).", "r²SCAN relaxation (5 atoms, 400 k-points, spin-polarised, 5 steps): 36 s on 4 vCPUs (Intel Xeon).", "r²SCAN single point with band energies (5 atoms, 972 k-points, bands at 184 k-points, spin-polarised): 18 s on 16 vCPUs (AMD EPYC).", "Together these used 35 vCPU-minutes."]}}